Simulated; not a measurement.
{"formula": "C5H8N2S", "space_group": "Cmcm", "property": "spin–orbit splittings at the band edges", "method": {"name": "r²SCAN with spin–orbit coupling", "program": "dft", "known_error": "In our tests on 11 semiconductors with no atom heavier than tellurium, r²SCAN's split-off energies were typically 5% under the measured ones (in Carrier and Wei, arXiv:cond-mat/0403409), while its gaps are usually too narrow, and its spin splittings have had only one test against measurement (Sakano et al., arXiv:1205.3005)."}, "notes": ["The bands, and so the gap, were made self-consistent with spin–orbit coupling, with no atom moved.", "The crystal has an inversion, which with time reversal keeps every level twofold, so no band's spins are split.", "Coordinates of k are in the reciprocal axes of the conventional cell.", "The remaining notes are on the crystal's structure and ground state.", "In a crystal of molecules, the gap in r²SCAN+rVV10 was typically 35 to 45% narrower than by G₀W₀ in our tests."], "structure": {"cell": {"a": 8.393, "b": 10.968, "c": 6.549}, "sites": [["C", "4c", 0, 0.1231, 0.25], ["C", "8g", 0.0807, 0.9277, 0.25], ["C", "8g", 0.2074, 0.5891, 0.25], ["H", "8g", 0.1323, 0.5083, 0.25], ["H", "8g", 0.1665, 0.8546, 0.25], ["H", "16h", 0.1825, 0.3564, 0.6138], ["N", "8g", 0.1289, 0.0481, 0.25], ["S", "4c", 0, 0.2767, 0.25]], "relaxed_in": "r²SCAN+rVV10", "starting_structure": "a measured one from the Crystallography Open Database"}, "values": {"r²SCAN_gap_without_the_coupling_eV": 3.38, "r²SCAN_gap_with_the_coupling_eV": 3.38, "valence_top_at": "zone-boundary point k = (0, 1, 0)", "conduction_bottom_at": "zone-boundary point k = (0, 1, 0)", "valence_spin_splitting_meV": 0, "valence_spin_splitting_coefficient_α_eV_Å": 0, "conduction_spin_splitting_meV": 0, "conduction_spin_splitting_coefficient_α_eV_Å": 0}, "ground_state": {"method": "r²SCAN+rVV10", "program": "dft", "energy_above_hull_meV_per_atom": 170, "magnetic_order": "none"}, "notes_on_the_results": {"notes": ["Without the coupling, neither edge is a threefold level that lies clear of the other bands, so no split-off energy is given.", "The remaining notes are on the crystal's structure and ground state.", "Its volume ends 7% smaller than in the measured structure from which it began. The calculation leaves out thermal and zero-point expansion."]}, "run_times": {"this_property": ["r²SCAN single point (32 atoms, 36 k-points): 6 s on 4 vCPUs (AMD EPYC).", "r²SCAN single point (32 atoms, 144 k-points): 7 s on 16 vCPUs (AMD EPYC).", "r²SCAN single point with band energies (32 atoms, 36 k-points, bands at 55 k-points): 9 s on 16 vCPUs (AMD EPYC).", "r²SCAN single point with band energies (32 atoms, 36 k-points, bands at 4 k-points): 11 s on 4 vCPUs (AMD EPYC).", "r²SCAN+SOC single point with band energies (32 atoms, 36 k-points, with a search for the band edges over many further k-points): 8 s on 16 vCPUs (AMD EPYC).", "Together these used 7.5 vCPU-minutes."]}}